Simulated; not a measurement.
{"series": "Loss of NH2 from Ti(NH2)ₙCl₄₋ₙ as a radical, in the gas", "what_changes": "the number of NH2 ligands, n", "about": "These values are gathered from the members' own records, and the series may have further members that aren't given here. A pair of members is compared in the methods that have both. The methods disagree on it if two put it in opposite orders, each by more than any stated margin, and it's otherwise too close to tell if one is within that margin. Signs are counted likewise. A percentage is null where the mean size is within the margin. Agreement between methods doesn't show that they're right.", "quantities": [{"quantity": "the reaction's enthalpy at 298 K, in kJ/mol", "methods_and_checks": ["Single points, in Gaussian bases, on PBE0-D3(BJ) structures, with shared vibrational and spin–orbit terms. CCSD(T) is in a triple-zeta basis, with MP2's correction to quadruple zeta. A member may never have been made. The check that follows covers only the members that are marked as within it. On 30 measured transition metals' bond enthalpies (nearly all to F, Cl or methyl, and none of them to Zr or Hf), ωB97M-V is off by a mean of 18 kJ/mol (4.8%), and passes the marks that were set beforehand."], "members": [{"member": "TiCl3(NH2)", "ωB97M-V": 312.5, "PBE0-D3(BJ)": 320.0, "r²SCAN-D4": 341.3, "ωB97M(2)": 335.9, "CCSD(T)": 336.1}, {"member": "TiCl2(NH2)2", "ωB97M-V": 320.4, "PBE0-D3(BJ)": 326.0, "r²SCAN-D4": 344.3, "ωB97M(2)": 341.0, "CCSD(T)": 343.1}, {"member": "TiCl(NH2)3", "ωB97M-V": 336.1, "PBE0-D3(BJ)": 339.0, "r²SCAN-D4": 355.0, "ωB97M(2)": 355.0, "CCSD(T)": 358.0}, {"member": "Ti(NH2)4", "ωB97M-V": 345.2, "PBE0-D3(BJ)": 344.7, "r²SCAN-D4": 357.3, "ωB97M(2)": 360.5, "CCSD(T)": 364.4}], "agreement": {"margin": 4.0, "all methods": {"on_each_member's_sign": {"agree": 4, "disagree": 0}, "on_each_pair's_order": {"agree": 4, "disagree": 0, "too_close_to_tell": 2}}, "PBE0-D3(BJ) against ωB97M-V": {"on_each_member's_sign": {"agree": 4, "disagree": 0}, "on_each_pair's_order": {"agree": 6, "disagree": 0}, "mean_difference": 3.88, "mean_absolute_difference_as_percent_of_the_mean_size": 1.3, "mean_absolute_difference_in_changes_between_members_as_percent_of_their_mean_size": 23.5}, "r²SCAN-D4 against ωB97M-V": {"on_each_member's_sign": {"agree": 4, "disagree": 0}, "on_each_pair's_order": {"agree": 4, "disagree": 0, "too_close_to_tell": 2}, "mean_difference": 20.9, "mean_absolute_difference_as_percent_of_the_mean_size": 6.4, "mean_absolute_difference_in_changes_between_members_as_percent_of_their_mean_size": 48.4}, "ωB97M(2) against ωB97M-V": {"on_each_member's_sign": {"agree": 4, "disagree": 0}, "on_each_pair's_order": {"agree": 6, "disagree": 0}, "mean_difference": 19.5, "mean_absolute_difference_as_percent_of_the_mean_size": 6.0, "mean_absolute_difference_in_changes_between_members_as_percent_of_their_mean_size": 22.8}, "CCSD(T) against ωB97M-V": {"on_each_member's_sign": {"agree": 4, "disagree": 0}, "on_each_pair's_order": {"agree": 6, "disagree": 0}, "mean_difference": 21.9, "mean_absolute_difference_as_percent_of_the_mean_size": 6.7, "mean_absolute_difference_in_changes_between_members_as_percent_of_their_mean_size": 12.3}}}, {"quantity": "the length of the bond that breaks, in Å", "methods_and_checks": ["Relaxed in PBE0-D3(BJ), in the DFT code. On 33 measured gas-phase bond lengths, PBE0-D3(BJ) is off by a mean of 0.009 Å (0.5%), and passes the marks that were set beforehand."], "members": [{"member": "TiCl3(NH2)", "PBE0-D3(BJ)": 1.839}, {"member": "TiCl2(NH2)2", "PBE0-D3(BJ)": 1.857}, {"member": "TiCl(NH2)3", "PBE0-D3(BJ)": 1.872}, {"member": "Ti(NH2)4", "PBE0-D3(BJ)": 1.893}]}]}